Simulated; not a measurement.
{"formula": "Mn4GeP", "space_group": "Pnma", "property": "magnetic ground state among collinear orders", "method": {"name": "r²SCAN", "program": "dft", "known_error": "On metals of V to Ni other than oxides and halides in our tests, it told rightly whether a magnet has a net moment or is an antiferromagnet in 82 of 96, made strong magnets' net moments 14% too large on average, and gave moments to 13 of 22 that have no magnetic order. Its competing phases and elements may have used any of our builds. Put on one zero, their energies agreed within 0.13 meV per atom in nine of ten, but about one magnetic run in fifty ended in another state."}, "notes": ["The moments are spins alone, and a site's is that within a sphere whose radius is about 0.4 of its atom's shortest bond.", "A label such as Mn1 counts that element's sites, in the structure's order.", "The polarisation is averaged over about 0.1 eV.", "Moments that are too large can reverse the polarisation's sign, as they do in iron.", "In our tests r²SCAN made most magnetic metals' net moments too large, a few by over half. A weak moment can be several times too large, and even a large one may not be real.", "r²SCAN's large moments on Mn made several metals' volumes over 5% too large in our tests."], "caution": "Some of these results are doubtful; see the notes after them.", "values": {"magnetic_order": "ferrimagnetic", "kind_of_order_is_decided_in_this_method": true, "net_moment_μB_per_formula_unit": 1.62, "magnetisation_T": 0.23, "site_moments_μB": {"Mn1": -2.69, "Mn2": 3.78, "Mn3": -2.97, "Mn4": 3.69}, "spin_polarisation_at_fermi_level_percent": 27, "list_of_orders": [{"order": "the ground state's order (spins opposed in none of the Mn1–Mn1 pairs at 2.61 Å, none of the Mn1–Mn3 pairs at 2.62 Å, all of the Mn1–Mn2 pairs at 2.80 Å, all of the Mn1–Mn4 pairs at 2.86 Å and all of the other Mn2–Mn3 pairs at 2.89 Å)", "energy_meV_per_magnetic_atom": -77}, {"order": "spins opposed in none of the Mn1–Mn1 pairs at 2.61 Å, all of the Mn1–Mn3 pairs at 2.62 Å, none of the Mn1–Mn2 pairs at 2.80 Å, none of the Mn1–Mn4 pairs at 2.86 Å and all of the other Mn2–Mn3 pairs at 2.89 Å", "energy_meV_per_magnetic_atom": -14.2}, {"order": "spins opposed in none of the Mn1–Mn1 pairs at 2.61 Å, none of the Mn1–Mn3 pairs at 2.62 Å, none of the Mn1–Mn2 pairs at 2.80 Å, all of the Mn1–Mn4 pairs at 2.86 Å and all of the other Mn2–Mn3 pairs at 2.89 Å", "energy_meV_per_magnetic_atom": -13.1}, {"order": "parallel spins", "energy_meV_per_magnetic_atom": 0}, {"order": "spins opposed in all of the Mn1–Mn1 pairs at 2.61 Å, all of the Mn1–Mn3 pairs at 2.62 Å, none of the Mn1–Mn2 pairs at 2.80 Å, all of the Mn1–Mn4 pairs at 2.86 Å and all of the other Mn2–Mn3 pairs at 2.89 Å", "energy_meV_per_magnetic_atom": 12.5}]}, "structure": {"cell": {"a": 6.352, "b": 3.583, "c": 14.594}, "sites": [["Mn", "4c", 0.0006, 0.25, 0.0648], ["Mn", "4c", 0.0331, 0.25, 0.7881], ["Mn", "4c", 0.1394, 0.25, 0.3481], ["Mn", "4c", 0.1447, 0.25, 0.5549], ["Ge", "4c", 0.2666, 0.25, 0.1873], ["P", "4c", 0.2441, 0.25, 0.9415]], "relaxed_in": "r²SCAN", "starting_structure": "a calculated one from the Alexandria database"}, "ground_state": {"method": "r²SCAN", "program": "dft", "energy_above_hull_meV_per_atom": 4}, "notes_on_the_results": {"notes": ["By their coarse meshes of k-points, the list's energies can be several meV off.", "Spins are parallel out to 2.62 Å, and opposed in all of the Mn1–Mn2 pairs at 2.80 Å and in all of the Mn1–Mn4 pairs at 2.86 Å.", "This is the lowest state found from 74 collinear starts. The list's distances and energies, per Mn, are from rougher runs with fewer k-points, on one structure close to the final one. With the two compared states relaxed and with the full k-points, this state lies 17.5 meV per Mn below parallel spins. The list leaves out further states, from −11.4 up."]}}